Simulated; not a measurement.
{"formula": "Cs2PbI2Br2", "space_group": "I4/mmm", "property": "refractive index and optical absorption", "method": {"name": "r²SCAN+rVV10 by independent particles, moved to HSE06's gap, without excitons, local fields, phonons or spin–orbit coupling", "program": "dft", "known_error": "In our tests on 54 crystals with direct gaps over 1.2 eV, it missed the refractive index measured below the gap by 3% on average, while Abbe numbers were about a quarter too high, and absorption near the edge was often only half the measured."}, "notes": ["If p, d or f levels of Pb and I form a band edge, spin–orbit coupling mixes them, which can shrink the spread between polarisations.", "The onsets share the error of HSE06's gap. In our tests on ten halides of Tl or Pb, HSE06 without spin–orbit coupling missed the measured gap by 0.3 eV on average, either way.", "If this is a halide perovskite, its gap with the coupling is far too narrow: in our tests by 0.5 eV with germanium, and in static cubic cells by 1.1 to 2.1 with tin and 1.5 with lead.", "Coordinates of k are in the reciprocal axes of the conventional cell.", "The remaining notes are on the crystal's structure and ground state.", "Without spin–orbit coupling, the gap in r²SCAN+rVV10 of a halide of Tl or Pb is typically about 10% too narrow.", "With spin–orbit coupling a gap in r²SCAN+rVV10 is usually too narrow, so it needn't be nearer the real one than the gap without."], "caution": "Some of these results are doubtful; see the notes after them.", "structure": {"cell": {"a": 5.857, "c": 19.002}, "sites": [["Cs", "4e", 0, 0, 0.3675], ["Pb", "2a", 0, 0, 0], ["I", "4e", 0, 0, 0.1683], ["Br", "4c", 0, 0.5, 0]], "relaxed_in": "r²SCAN+rVV10", "starting_structure": "a calculated one, made by putting other elements into a structure from the Materials Project or the Crystallography Open Database and relaxing it with the learned potential PET-OMat"}, "values": {"refractive_index_at_long_wavelengths": 1.98, "electronic_permittivity": 3.9, "refractive_index_at_589_nm": 2.1, "refractive_index_at_589_nm_by_polarisation": {"across c": 2.11, "along c": 2.1}, "birefringence_at_long_wavelengths": 0.026, "birefringence_at_589_nm": 0.009, "abbe_number": null, "onset_of_direct_absorption_at_1_per_μm_eV": 2.67, "onset_above_band_gap_eV": 0.01, "onset_of_direct_absorption_at_10_per_μm_eV": 3.63, "direct_absorption_at_589_nm_per_μm": 0, "efficiency_of_an_ideal_solar_cell_0.5_μm_thick_by_direct_absorption_percent": 9.2}, "ground_state": {"method": "r²SCAN+rVV10", "program": "dft", "energy_above_hull_meV_per_atom": 14, "magnetic_order": "none"}, "notes_on_the_results": {"notes": ["Every transition is moved up by 0.30 eV, which makes the least direct gap 2.67 eV, as in HSE06. That is also its band gap.", "The transition across r²SCAN+rVV10's least direct gap, at the zone-boundary point k = (0.5, 0.5, 0), is allowed: its Kane energy 2|p|²/m is 3.15 eV, as a mean over polarisations (4.7 across c and 0.00 along c). Another strong transition lies only 0.11 eV higher, and isn't counted.", "Some polarisation reaches 1 per μm at 2.67 eV, and at 3.54 eV all of them do, a spread of 0.88 eV. By axis, it is first reached at 2.67 eV across c and 3.54 eV along c.", "Up to 10 eV, the mean ε₂, smoothed by 0.1 eV, has peaks of 6.8 at 4.9 eV and 3.9 at 6.9 eV.", "The mean index rises by 0.1618 from 656 to 486 nm, for an Abbe number of 6.8, which doesn't count, since the crystal absorbs at or near those wavelengths.", "Sunlight (AM1.5G) offers 4.3 mA/cm² above the band gap of 2.67 eV, of which a film 500 nm thick on a mirror, with no reflection at its front, absorbs 4.2. With only the radiative loss of a perfect absorber with that gap, a film's efficiency would be 9.2%.", "Spin–orbit coupling, which is left out, narrows the least direct gap by 0.88 eV, and may move the onsets by as much. The absorption at 589 nm could then be much stronger. A solar cell's efficiency could be far from this one."]}, "run_times": {"this_property": ["HSE06 single point with band energies (7 atoms, 32 k-points, bands at 1 k-point): 7 s on 16 vCPUs (AMD EPYC).", "r²SCAN+rVV10 single point with independent-particle optics (7 atoms, 75 k-points, 94 bands, k·p interpolation between the k-points): 43 s on 4 vCPUs (Intel Xeon).", "r²SCAN+rVV10 single point with independent-particle optics (7 atoms, 75 k-points, 1 k-point for the optics, 17 empty bands): 39 s on 4 vCPUs (Intel Xeon).", "Together these used 7.3 vCPU-minutes."]}}